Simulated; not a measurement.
{"formula": "Pd5Al3", "space_group": "Pbam", "property": "phonon spectrum", "method": {"name": "harmonic phonons by finite displacements in r²SCAN", "program": "The DFT code for the forces and phonopy 4.13 for the interpolation, with our own scripts for the force constants and sums", "known_error": "In our tests on crystals that r²SCAN makes metals without moments, the entropy at 298 K was typically 2% from the measured one and at worst 13% too low (13 crystals), the highest optical frequency at Γ, without any longitudinal shift, typically 4% and at worst 14% (14), and the zone's boundary wasn't tested."}, "notes": ["The force constants are from frozen waves at 12 distinct wavevectors, on a superlattice that is at least 10 Å across. The softest waves were calculated again with more k-points.", "The electrons are smeared by 0.15 eV, which weakens any anomaly that comes from the Fermi surface.", "The sums over the modes are given whether or not the crystal survives to each temperature, and leave out anharmonicity, thermal expansion and the electrons' part.", "The k-points can move a metal's low modes far: in our tests a denser mesh raised one by half in one metal, and made a large imaginary one real in another.", "An instability that the Fermi surface causes between the calculated wavevectors could be missed, as could a weak one to a uniform strain.", "The Debye temperature is that of a Debye spectrum with the same mean frequency, and can lie far from the usual one, which rests on the sound waves.", "The dispersion's lines are in the reciprocal axes of the conventional cell, and run from Γ up to the wave that doubles the primitive cell. A point with * is interpolated, which is least sure for the lowest branches, and can make a real mode imaginary.", "Wavevectors q are in the reciprocal axes of the conventional cell."], "caution": "The crystal's structure or ground state is in some doubt; see the notes after the results.", "values": {"has_imaginary_modes": false, "highest_frequency_cm-1": 346, "optical_frequencies_at_gamma_cm-1": [50, 54, 55, 80, 89, 105, 111, 113, 114, 114, 117, 124, 124, 125, 131, 133, 139, 152, 154, 154, 157, 158, 164, 167, 178, 202, 213, 216, 220, 220, 230, 250, 251, 252, 258, 259, 262, 262, 268, 271, 284, 331, 333, 337, 339], "frequencies_at_zone_boundary_cm-1": {"q = (0, 1/2, 0)": [28, 28, 43, 43, 65, 65, 81, 81, 106, 106, 108, 108, 112, 112, 118, 118, 134, 134, 140, 140, 146, 146, 151, 151, 171, 171, 172, 172, 209, 209, 216, 216, 224, 224, 252, 252, 253, 253, 261, 261, 265, 265, 278, 278, 332, 332, 336, 336], "q = (0, 0, 1/2)": [41, 77, 80, 83, 85, 92, 93, 93, 94, 102, 107, 109, 113, 115, 118, 118, 120, 122, 122, 127, 146, 152, 153, 155, 156, 157, 167, 172, 202, 211, 214, 215, 222, 223, 239, 243, 260, 264, 264, 271, 276, 276, 283, 302, 338, 339, 344, 344], "q = (1/2, 0, 0)": [56, 56, 83, 83, 88, 88, 98, 98, 100, 100, 112, 112, 118, 118, 131, 131, 138, 138, 145, 145, 148, 148, 169, 169, 176, 176, 182, 182, 184, 184, 214, 214, 226, 226, 255, 255, 261, 261, 262, 262, 270, 270, 292, 292, 331, 331, 343, 343], "q = (0, 1/2, 1/2)": [57, 57, 81, 81, 90, 90, 93, 93, 107, 107, 107, 107, 112, 112, 116, 116, 122, 122, 126, 126, 142, 142, 154, 154, 158, 158, 169, 169, 212, 212, 214, 214, 219, 219, 241, 241, 262, 262, 267, 267, 275, 275, 293, 293, 341, 341, 341, 341], "q = (1/2, 0, 1/2)": [72, 72, 75, 75, 86, 86, 103, 103, 108, 108, 115, 115, 122, 122, 123, 123, 131, 131, 137, 137, 143, 143, 164, 164, 173, 173, 174, 174, 199, 199, 218, 218, 227, 227, 243, 243, 266, 266, 269, 269, 271, 271, 297, 297, 340, 340, 345, 345], "q = (1/2, 1/2, 0)": [77, 77, 79, 79, 84, 84, 95, 95, 97, 97, 112, 112, 114, 114, 130, 130, 138, 138, 146, 146, 147, 147, 171, 171, 174, 174, 182, 182, 187, 187, 213, 213, 227, 227, 255, 255, 260, 260, 262, 262, 273, 273, 289, 289, 331, 331, 342, 342], "q = (1/2, 1/2, 1/2)": [78, 78, 79, 79, 82, 82, 107, 107, 107, 107, 112, 112, 119, 119, 119, 119, 129, 129, 145, 145, 147, 147, 164, 164, 169, 169, 172, 172, 201, 201, 221, 221, 223, 223, 243, 243, 267, 267, 269, 269, 270, 270, 296, 296, 340, 340, 345, 345]}, "dispersion_cm-1": {"(ζ, 0, 0)": {"ζ = 0": [0, 0, 0, 50, 54, 55, 80, 89, 105, 111, 113, 114, 114, 117, 124, 124, 125, 131, 133, 139, 153, 154, 154, 157, 158, 164, 167, 178, 202, 213, 216, 220, 220, 230, 250, 251, 251, 258, 259, 261, 262, 268, 271, 284, 331, 333, 337, 339], "ζ = 1/4*": [31, 46, 60, 73, 77, 86, 87, 94, 105, 107, 107, 111, 114, 119, 120, 121, 135, 137, 141, 143, 144, 149, 152, 162, 170, 170, 173, 181, 198, 209, 215, 216, 221, 231, 252, 254, 256, 258, 258, 262, 265, 267, 283, 289, 331, 332, 339, 340], "ζ = 1/2": [56, 56, 83, 83, 88, 88, 98, 98, 100, 100, 112, 112, 118, 118, 131, 131, 138, 138, 145, 145, 148, 148, 169, 169, 176, 176, 182, 182, 184, 184, 214, 214, 226, 226, 255, 255, 261, 261, 262, 262, 270, 270, 292, 292, 331, 331, 343, 343]}, "(0, ζ, 0)": {"ζ = 0": [0, 0, 0, 50, 54, 55, 80, 89, 105, 111, 113, 114, 114, 117, 124, 124, 125, 131, 133, 139, 153, 154, 154, 157, 158, 164, 167, 178, 202, 213, 216, 220, 220, 230, 250, 251, 251, 258, 259, 261, 262, 268, 271, 284, 331, 333, 337, 339], "ζ = 1/4*": [14, 21, 39, 45, 57, 64, 65, 99, 102, 108, 109, 113, 113, 117, 118, 121, 129, 129, 138, 141, 149, 151, 152, 152, 164, 168, 170, 176, 204, 212, 216, 218, 221, 228, 251, 252, 252, 255, 261, 262, 262, 267, 273, 282, 331, 332, 336, 337], "ζ = 1/2": [28, 28, 43, 43, 65, 65, 81, 81, 106, 106, 108, 108, 112, 112, 118, 118, 134, 134, 140, 140, 146, 146, 151, 151, 171, 171, 172, 172, 209, 209, 216, 216, 224, 224, 252, 252, 253, 253, 261, 261, 265, 265, 278, 278, 332, 332, 336, 336]}, "(0, 0, ζ)": {"ζ = 0": [0, 0, 0, 50, 54, 55, 80, 89, 105, 111, 113, 114, 114, 117, 124, 124, 125, 131, 133, 139, 153, 154, 154, 157, 158, 164, 167, 178, 202, 213, 216, 220, 220, 230, 250, 251, 251, 258, 259, 261, 262, 268, 271, 284, 331, 333, 337, 339], "ζ = 1/4": [41, 57, 59, 62, 67, 77, 78, 97, 97, 99, 101, 111, 113, 117, 121, 124, 131, 134, 136, 139, 142, 147, 151, 153, 161, 162, 167, 171, 204, 212, 214, 214, 215, 228, 245, 250, 259, 259, 266, 267, 273, 273, 277, 280, 335, 336, 337, 339], "ζ = 1/2": [41, 77, 80, 83, 85, 92, 93, 93, 94, 102, 107, 109, 113, 115, 118, 118, 120, 122, 122, 127, 146, 152, 153, 155, 156, 157, 167, 172, 202, 211, 214, 215, 222, 223, 239, 243, 260, 264, 264, 271, 276, 276, 283, 302, 338, 339, 344, 344]}}, "density_of_states": {"bin_width_cm-1": 20, "percent_of_modes": [0, 0, 2, 6, 8, 12, 10, 10, 8, 2, 7, 4, 6, 11, 3, 0, 6, 3]}, "mean_frequency_cm-1": 180, "mean_frequency_by_element_cm-1": {"Pd": 135, "Al": 255}, "debye_temperature_of_the_mean_frequency_K": 345, "widest_gap_cm-1": 29, "branch_groups": [{"branches": 34, "range_cm-1": [0, 231], "kinetic_energy_percent": {"Pd": 83, "Al": 17}}, {"branches": 10, "range_cm-1": [239, 302], "kinetic_energy_percent": {"Al": 87, "Pd": 13}}, {"branches": 4, "range_cm-1": [331, 346], "kinetic_energy_percent": {"Al": 90, "Pd": 10}}], "zero_point_energy_meV_per_atom": 33.5, "vibrational_free_energy_meV_per_atom": {"50 K": 33, "100 K": 30, "200 K": 12, "298 K": -17, "600 K": -147, "1000 K": -378}, "vibrational_entropy_J_per_K_mol_atoms": {"50 K": 3.0, "100 K": 10.5, "200 K": 23.3, "298 K": 32.2, "600 K": 49.0, "1000 K": 61.6}, "isochoric_heat_capacity_J_per_K_mol_atoms": {"50 K": 6.7, "100 K": 14.9, "200 K": 21.4, "298 K": 23.2, "600 K": 24.5, "1000 K": 24.8}, "isochoric_specific_heat_at_298_K_J_per_g_K": 0.303, "mean_on_site_force_constant_N_per_m": {"Pd": 134, "Al": 109}, "rms_displacement_along_one_axis_at_298_K_Å": {"Pd": 0.08, "Al": 0.085}, "rms_displacement_along_one_axis_at_0_K_Å": {"Pd": 0.037, "Al": 0.053}, "rms_displacement_by_axis_at_298_K_Å": {"Pd": {"a": 0.081, "b": 0.082, "c": 0.077}, "Al": {"a": 0.091, "b": 0.084, "c": 0.08}}}, "structure": {"cell": {"a": 5.376, "b": 10.511, "c": 4.045}, "sites": [["Pd", "2a", 0, 0, 0], ["Pd", "4g", 0.0959, 0.2673, 0], ["Pd", "4h", 0.1869, 0.6061, 0.5], ["Al", "2c", 0, 0.5, 0], ["Al", "4h", 0.1641, 0.8581, 0.5]], "relaxed_in": "r²SCAN", "starting_structure": "a calculated one from the Materials Project"}, "ground_state": {"method": "r²SCAN", "program": "dft", "energy_above_hull_meV_per_atom": 0, "magnetic_order": "none"}, "notes_on_the_results": {"notes": ["The zone's boundary is listed only where a wave doubles the cell. The softest mode there has 88% of its kinetic energy on Pd and 12% on Al, and moves the atoms mostly along a. Pd moves furthest.", "The remaining notes are on the crystal's structure and ground state.", "Learned potentials relaxed some other structures of this formula and put them higher, and DFT didn't calculate them, so one may still be lower."]}, "run_times": {"this_property": ["r²SCAN single point, 107 runs: from 21 s (16 atoms, 512 k-points) to 14 min (64 atoms, 128 k-points) on 16 vCPUs, summing to 4.4 h.", "phonopy, phonon spectrum and thermal properties from given force constants (16 atoms): 2 s on 4 vCPUs (AMD EPYC).", "phonopy, phonon density of states from given force constants (16 atoms): 2 s on 4 vCPUs (AMD EPYC).", "phonopy, phonon dispersion from given force constants (16 atoms): 1 s on 4 vCPUs (AMD EPYC).", "Together these used 70 vCPU-hours."]}}